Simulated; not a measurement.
{"formula": "Sr4Al6WO16", "space_group": "I-43m", "property": "band gap under pressure", "method": {"name": "r²SCAN, from cells of slightly less and more volume with the shape and atoms relaxed, at 0 K", "program": "dft", "known_error": "In our tests of r²SCAN on nine mostly stiff crystals without moments, the gap's dE/d ln V was on average 1.0 eV from the measured one and its dE/dP 7 meV per GPa, though a soft crystal's error per GPa can be many times that."}, "notes": ["The slopes leave out spin–orbit coupling, which can change them.", "The remaining notes are on the crystal's structure and ground state.", "In a wide-gap oxide of Ti, V, Nb, Ta, Mo or W, the gap in r²SCAN is typically 0 to 15% below the measured edge of absorption, by our tests."], "structure": {"cell": {"a": 9.533}, "sites": [["Sr", "8c", 0.2469, 0.2469, 0.2469], ["Al", "12d", 0.25, 0.5, 0], ["W", "2a", 0, 0, 0], ["O", "8c", 0.3927, 0.3927, 0.3927], ["O", "24g", 0.1583, 0.1583, 0.4965]], "relaxed_in": "r²SCAN", "starting_structure": "a calculated one from the Materials Project"}, "values": {"gap_slope_with_pressure_meV_per_GPa": 21.4, "gap_slope_with_log_volume_eV": -1.83, "least_direct_gap_slope_with_log_volume_eV": -1.83, "hydrostatic_bulk_modulus_GPa": 85.8}, "ground_state": {"method": "r²SCAN", "program": "dft", "energy_above_hull_meV_per_atom": 22, "band_gap_eV": 4.16, "band_gap_with_spin_orbit_eV": 4.16, "magnetic_order": "none"}, "notes_on_the_results": {"notes": ["With 2% less and more volume (steps of 0.02 in ln V), and the shape and atoms relaxed, the pressure changes by +1.77 and −1.66 GPa, which is a bulk modulus of 85.8 GPa.", "The r²SCAN gap changes by +36 meV when squeezed and by −37 meV when stretched, so dE/d ln V is −1.83 eV and dE/dP is 21.4 meV per GPa.", "The gap stays direct, so the least direct gap has nearly the same slope."]}, "run_times": {"this_property": ["r²SCAN relaxation in a fixed cell, 3 runs (27 atoms, 5×5×5 k-mesh): from 9 s (1 step) to 22 s (5 steps) on 16 vCPUs (AMD EPYC), summing to 50 s.", "r²SCAN single point with band energies, 3 runs (27 atoms, 3×3×3 k-mesh, bands at 8 k-points): 14 to 17 s each on 4 vCPUs (AMD EPYC), summing to 47 s.", "Together these used 16 vCPU-minutes."]}}